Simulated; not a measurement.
{"formula": "LaAc2ThP4", "space_group": "P2/m", "property": "Bader charges", "method": {"name": "r²SCAN+rVV10, with Bader's analysis of the density", "program": "our DFT code", "known_error": "In our tests on over 100 crystals, our DFT code's and VASP's mean charges of an element differed by 0.01 e in the median, and by about 0.3 e at most, in perchlorates, where our DFT code's match a calculation with all the electrons."}, "notes": ["A Bader charge is not an oxidation state: in a salt it's usually smaller, and in an alloy it also counts how the atoms share the space.", "Our own script averages the atoms' charges, and gives any maximum of the density on a bond between two like atoms of a non-metal or metalloid to those atoms.", "Electrons between the atoms, as in an electride, count as an atom's unless the density has a maximum there.", "The values leave out spin–orbit coupling."], "values": {"mean_charges_e": {"La": 1.69, "Ac": 1.8, "Th": 2.03, "P": -1.83}, "mean_basin_volumes_Å3": {"La": 22.3, "Ac": 26.0, "Th": 23.3, "P": 32.5}}, "structure": {"cell": {"a": 7.467, "b": 4.309, "c": 7.495, "beta": 109.36}, "sites": [["La", "1a", 0, 0, 0], ["Ac", "1f", 0, 0.5, 0.5], ["Ac", "1g", 0.5, 0, 0.5], ["Th", "1e", 0.5, 0.5, 0], ["P", "2m", 0.2614, 0, 0.7677], ["P", "2n", 0.2517, 0.5, 0.2355]], "relaxed_in": "r²SCAN+rVV10", "starting_structure": "a calculated one from the Alexandria database"}, "ground_state": {"method": "r²SCAN+rVV10", "program": "our DFT code", "energy_above_hull_meV_per_atom": 6, "magnetic_order": "none"}, "run_times": {"this_property": ["Our DFT code, r²SCAN+rVV10 single point with Bader charges (8 atoms, 384 k-points): 9 s on 16 vCPUs (AMD EPYC)."]}}